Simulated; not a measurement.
{"formula": "Ba2YPd4Sn3", "space_group": "P-4m2", "property": "optical response and colour of a metal", "method": {"name": "r²SCAN", "program": "dft", "known_error": "In our tests on 21 metals, its reflectance near 633 nm missed the measured one by 4 percentage points in the median, but by 19 to 28 in copper, TiN and AuAl₂, and in an earlier test by 38 in VN."}, "notes": ["The spectrum is that of independent particles, without local fields or spin–orbit coupling. The free electrons' damping isn't calculated, but taken as 0.1 eV. The transitions between bands are smeared by 0.1 eV, and their lifetimes, which would smooth peaks and dips, are left out.", "A reflectance is a flat surface's at normal incidence, and the colour is that of its mirror reflection in daylight. They and ε are means over polarisations. The film is free-standing and has that mean ε, and the sunlight is AM1.5G. The sphere is far smaller than the wavelength, and a value for a range is a mean over photon energy.", "The lowest plasmon is taken as the first energy at which ε₁ rises through zero with an ε₂ under 2, or under 5 if that zero is sharp. The strongest peak of energy loss can lie far higher. Over 8 eV ε₁ often grazes zero, so the plasmon can be many eV wide, and another zero could have counted. Its energy hasn't been tested against measurement."], "values": {"unscreened_plasma_energy_of_free_electrons_eV": 3.15, "least_unscreened_plasma_energy_over_polarisations_eV": 1.69, "polarisation_of_plasmon_and_onset": "across c", "lowest_plasmon_eV": 11.7, "interband_onset_eV": null, "reflectance_percent": {"450 nm": 41, "550 nm": 46, "633 nm": 50, "650 nm": 53}, "permittivity_at_633_nm": {"ε1": -3.1, "ε2": 9.6}, "interband_ε2": {"0.5 eV": 56, "0.75 eV": 35, "1 eV": 25, "1.25 eV": 24, "1.5 eV": 22, "2 eV": 9.5, "3 eV": 6.9, "5 eV": 6.1}, "plasmonic_quality_−ε1/ε2_at_633_nm": 0.32, "colour_CIELAB": {"L*": 74, "a*": -1, "b*": 6, "C*": 6}, "sunlight_absorbed_by_an_opaque_piece_percent": 45, "daylight_through_a_10_nm_film_percent": 41, "width_of_hyperbolic_range_eV": 0.0, "absorption_of_a_small_sphere_in_water_um2_per_um3": {"400 to 700 nm": 26, "700 to 1350 nm": 7.7}, "mean_interband_ε2_from_800_to_2500_nm": 30}, "structure": {"cell": {"a": 4.723, "c": 11.28}, "sites": [["Ba", "2g", 0, 0.5, 0.2667], ["Y", "1a", 0, 0, 0], ["Pd", "1c", 0.5, 0.5, 0.5], ["Pd", "1d", 0, 0, 0.5], ["Pd", "2g", 0, 0.5, 0.8577], ["Sn", "1b", 0.5, 0.5, 0], ["Sn", "2g", 0, 0.5, 0.6153]], "relaxed_in": "r²SCAN", "starting_structure": "a calculated one from the Alexandria database"}, "ground_state": {"method": "r²SCAN", "program": "dft", "energy_above_hull_meV_per_atom": 68, "magnetic_order": "none"}, "notes_on_the_results": {"notes": ["The free electrons' plasma energy is 3.15 eV (3.7 across c and 1.7 along c). The plasmon is given for light polarised across c, where the crystal conducts best. That polarisation's ε₁ first rises through zero at 1.96 eV, but with an ε₂ of 9.8 that is too damped to count as a plasmon. The lowest zero that is sharp, or has little loss, is the plasmon at 11.70 eV.", "Up to 8 eV, the mean ε₂ of the transitions between bands has a local peak of 9.5 at 4.1 eV. For light polarised across c, the ε₂ of the transitions between bands is already over 1 at 0.3 eV, the lowest energy that is looked at, so no onset is given. A clear window, in which it stays under 1 just above the plasmon, is looked for only where the plasmon lies under 5 eV.", "At 633 nm, by axis, ε is 0.01 + 9.8i across c and −9.3 + 9.3i along c. Depending on the polarisation, it reflects 42% across c and 67% along c, a contrast of 25 points.", "The absorption of a small sphere of it in water has no strong, clear peak between 0.5 and 5 eV, but rises to 75 μm² per μm³ by 5 eV. The sphere's plasmon needs ε₁ near −3.5 and a small ε₂.", "From 0.3 eV, the lowest energy that is looked at, to 1.28 eV, ε₁ is negative for one polarisation and positive for another, and that is the widest of several such stretches. But to count as hyperbolic it has to be larger in size than ε₂ in both, and no such range is 0.05 eV wide. Within that stretch it comes nearest at 0.30 eV, where ε is −84 + 170i across c and 48 + 96i along c."]}, "run_times": {"this_property": ["r²SCAN single point with independent-particle optics (10 atoms, 256 k-points, 128-point k-mesh for the optics, 181 bands, k·p interpolation between the k-points): 2.1 min on 4 vCPUs (AMD EPYC)."]}}